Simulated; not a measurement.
{"formula": "RbAg3Se2", "space_group": "C2/m", "property": "band gap under pressure", "method": {"name": "r²SCAN, from cells of slightly less and more volume with the shape and atoms relaxed, at 0 K", "program": "dft", "known_error": "In our tests of r²SCAN on nine mostly stiff crystals without moments, the gap's dE/d ln V was on average 1.0 eV from the measured one and its dE/dP 7 meV per GPa, though a soft crystal's error per GPa can be many times that."}, "notes": ["The remaining notes are on the crystal's structure and ground state.", "r²SCAN puts Cu's and Ag's filled d levels too high, so such a compound's gap is typically 0.6 to 1.1 eV too narrow, and can close."], "caution": "Some of these results are doubtful; see the notes after them.", "values": {"gap_slope_with_pressure_meV_per_GPa": 2.6, "gap_slope_with_log_volume_eV": -0.08, "least_direct_gap_slope_with_log_volume_eV": -0.55, "hydrostatic_bulk_modulus_GPa": 32.0}, "structure": {"cell": {"a": 16.639, "b": 4.396, "c": 8.995, "beta": 113.53}, "sites": [["Rb", "4i", 0.1351, 0, 0.0476], ["Ag", "4i", 0.0585, 0, 0.406], ["Ag", "4i", 0.3112, 0, 0.561], ["Ag", "4i", 0.4094, 0, 0.3585], ["Se", "4i", 0.1992, 0, 0.6996], ["Se", "4i", 0.4799, 0, 0.7808]], "relaxed_in": "r²SCAN", "starting_structure": "a measured one from the Crystallography Open Database"}, "ground_state": {"method": "r²SCAN", "program": "dft", "energy_above_hull_meV_per_atom": 0, "band_gap_eV": 0.37, "magnetic_order": "none"}, "notes_on_the_results": {"notes": ["With 1% less and more volume (steps of 0.01 in ln V), and the shape and atoms relaxed, the pressure changes by +0.33 and −0.31 GPa, which is a bulk modulus of 32.0 GPa. Each 1% of volume changes a by 0.24%, b by 0.26% and c by 0.50%, and the angles too.", "The r²SCAN gap changes by +1 meV when squeezed and by −1 meV when stretched, so dE/d ln V is −0.08 eV and dE/dP is 2.6 meV per GPa.", "The least direct gap changes by +6 meV when squeezed and by −5 meV when stretched, so its dE/d ln V is −0.55 eV and its dE/dP is 17.2 meV per GPa.", "A slope of under 1 eV in the volume is within the method's error, so even its sign is unsure.", "The remaining notes are on the crystal's structure and ground state.", "Learned potentials relaxed some other structures of this formula and put them higher, and DFT didn't calculate them, so one may still be lower."]}, "run_times": {"this_property": ["r²SCAN relaxation in a fixed cell, 7 runs (12 atoms, 144 k-points): from 10 s (1 step) to 33 s (4 steps) on 16 vCPUs (AMD EPYC), summing to 2.3 min.", "r²SCAN single point with band energies, 3 runs (12 atoms, 80 k-points): from 9 s (bands at 46 k-points) to 12 s (bands at 40 k-points) on 16 vCPUs (AMD EPYC), summing to 30 s.", "Together these used 45 vCPU-minutes."]}}